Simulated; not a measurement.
{"material": "amorphous SiO₂/largely crystalline HfO₂ with an oxide layer of 50% Pm and 50% Zr, at 3.6×10¹⁴ cations/cm²", "family": "thinner and thicker dipole layers between amorphous silica and largely crystalline hafnia", "design": {"dopant": "Pm", "codopant": "Zr", "share": 50, "cations": 4}, "added_cations_1e14_per_cm2": {"Pm": 1.81, "Zr": 1.81}, "method": "Learned potentials made this structure. NEP89 quenched the two films, and PET-MAD relaxed them, and then, with every mass set to 25 u, melted the middle of the stack at 5000 K, held it at 3200 K for 4.5 ps, cooled it to 1400 K in 9 ps and then to 100 K, and relaxed it. r²SCAN in our DFT code at 500 eV (PAW, Γ point, dipole correction) then relaxed it for up to 12 steps, towards 0.12 eV/Å. Atoms tagged 0 stayed where the potentials put them, and those tagged 2 moved as one body. The undoped stacks' and crystalline oxides' values were calculated beforehand in our DFT code, with the same PAW files. A threshold shift is the vacuum step of a blank, which is the same stack with a layer of HfO₂, less this stack's. The learned potential is poor for open 4f shells, so it melted La in place of Pm, and only the DFT relaxation tells the two apart. There Pm is trivalent, with its 4f electrons held in the core, so their levels are left out of the gap. The blank's layer has as many cations as this one. What HSE06 adds to the blank is taken from a blank with eight. No cell was tested for whether bonds still join the silica to the hafnia.", "check_against_measurements": "At this dose the method failed its check. With La, Al and Y, mean shifts from the blank were 0.165 V off, where predicting no shift gives 0.166, though the three came out in the measured order. From the stack with no layer, which wasn't the check's zero, they were 0.05 V off. The measured values were interpolated or scaled from other doses, and the other elements and quantities are unchecked at this one. No measured shift was compared for Pm. No measured shift was compared for Zr.", "limits": "There is no silicon channel, gate metal or fixed charge, and the layer was put at the interface by hand. The potentials have no explicit long-range electrostatics. PET-MAD's energies favour large dipoles more than r²SCAN's do, so it probably exaggerates differences between layers. The slab's free faces can set its gap. The melt's height is fixed by an assumed volume for each oxide, which the added thickness mostly repeats.", "note": "This is one small glass. Its step scatters from glass to glass by 0.6 to 1.2 V, depending on the layer, so only the mean of many is a prediction. A state's shares are as our DFT code divides it among the atoms, and another division would give other shares.", "caution": "Some of these results are doubtful; see the notes after them.", "zero_of_the_shifts": "The blank only adds HfO₂ to HfO₂, which should shift nothing, yet its vacuum step lies 0.21 ± 0.05 V from that of the stack with no layer, for an unknown cause. So the zero of these shifts is unsure by about that much, and those from the blank were mostly more negative than the measured ones.", "threshold_shift_of_all_cells_V": {"mean": -0.258, "standard_error": 0.069, "cells": 127, "mean_from_the_stack_with_no_layer": -0.045}, "r2SCAN": {"vacuum_step_hafnia_less_silica_eV": -1.796, "slab_gap_eV": 4.226, "highest_filled_state_shares": {"Si": 0.03, "O": 0.94, "Hf": 0.01, "Pm": 0.01, "Zr": 0.01}, "lowest_empty_state_shares": {"Si": 0.0, "O": 0.39, "Hf": 0.61, "Pm": 0.0, "Zr": 0.0}, "threshold_shift_V": 0.729, "largest_force_left_eV_per_angstrom": 0.088, "dopants": {"Pm": {"effective_coordination_number": 5.77, "oxygen_bond_angstrom": 2.389, "share_of_its_oxygens_on_Si": 0.27, "share_of_its_oxygens_on_Hf": 0.73}, "Zr": {"effective_coordination_number": 4.58, "oxygen_bond_angstrom": 2.052, "share_of_its_oxygens_on_Si": 0.27, "share_of_its_oxygens_on_Hf": 0.82}}, "Si_O_Si_bridges": 43, "oxygens_on_one_Si": 10, "O_O_bonds": 0}, "structure_from_the_learned_potentials": {"cell_angstrom": [10.5, 10.5, 28.0], "elements": "Si Si Si O O Si O Si O O O O O Si O Si O Si O O O Si O O Si O O O O O Si Si Si O Si Si O Si O O O O Si O Si O O O O O Si Si O O O Si Si O O O Si O O Si O O O O O O O O Hf O O O Hf O O O O O O O O O O O Hf Hf O O O O Hf O Hf Hf Hf Hf Hf O O O O Hf O Hf O Hf Hf O O O O Hf O O Hf O Hf Hf Hf O O Hf Hf O Hf Hf O O O O Hf O O O O O O O O O O O O Pm Zr O O Zr Pm O O", "tags": "10000010011110101010001000001111110011000001101000111111111011110110100012221221221222211111122111212121121212221121112221122111221221211122122111111111111", "positions_angstrom": [[3.512, 6.378, 11.962], [4.351, 6.326, 8.886], [2.448, 8.462, 8.038], [2.838, 4.144, 6.198], [7.627, 9.33, 5.34], [5.653, 1.527, 7.787], [5.131, 0.788, 9.092], [7.677, 0.293, 6.034], [6.146, 0.677, 6.468], [2.611, 2.236, 12.643], [8.947, 5.272, 12.235], [3.732, 6.397, 10.359], [3.524, 7.92, 12.548], [7.079, 5.138, 6.14], [7.688, 9.221, 11.352], [1.261, 4.443, 6.447], [1.543, 3.578, 10.5], [0.442, 7.311, 6.388], [4.317, 9.779, 10.945], [1.574, 8.473, 6.654], [0.241, 3.421, 5.646], [9.214, 2.897, 5.963], [7.017, 4.11, 10.889], [8.537, 1.519, 5.304], [8.112, 7.9, 5.97], [5.745, 7.101, 8.728], [7.882, 7.853, 7.591], [10.353, 6.924, 7.839], [9.511, 4.07, 9.933], [9.951, 10.338, 11.88], [0.161, 7.484, 9.343], [9.019, 9.898, 10.624], [8.394, 4.929, 10.74], [0.501, 6.101, 10.133], [7.291, 6.694, 8.58], [4.309, 4.074, 6.876], [5.835, 9.164, 13.102], [7.365, 8.649, 12.851], [3.362, 9.729, 8.386], [4.557, 2.524, 7.188], [8.149, 4.062, 5.578], [8.451, 0.153, 7.452], [8.473, 1.536, 8.32], [9.604, 8.599, 9.851], [3.802, 0.123, 9.666], [7.405, 5.312, 7.732], [1.503, 8.38, 9.338], [3.285, 7.091, 7.952], [7.002, 2.208, 8.39], [9.685, 7.836, 5.536], [4.352, 9.281, 12.466], [8.088, 5.559, 13.595], [8.053, 6.354, 9.966], [2.174, 5.76, 12.539], [0.191, 6.233, 16.806], [9.422, 0.188, 13.383], [3.648, 1.564, 13.7], [8.845, 0.791, 9.767], [5.175, 2.174, 13.497], [4.376, 4.826, 8.311], [2.728, 2.61, 11.027], [4.85, 5.649, 12.518], [4.186, 3.272, 10.926], [0.552, 4.532, 9.633], [0.984, 4.418, 8.067], [2.704, 1.216, 10.154], [3.211, 1.504, 15.237], [9.368, 2.627, 7.56], [8.478, 9.347, 13.86], [7.318, 6.586, 5.406], [1.026, 5.926, 5.81], [5.529, 4.662, 5.95], [0.946, 9.984, 18.493], [3.767, 6.473, 20.874], [6.254, 1.226, 22.633], [3.767, 9.972, 20.876], [6.434, 2.858, 18.578], [6.296, 6.473, 20.676], [1.049, 6.469, 20.697], [5.507, 4.728, 18.894], [6.253, 4.724, 22.63], [3.454, 1.219, 22.694], [5.027, 1.289, 18.987], [8.694, 8.221, 22.696], [1.008, 4.719, 22.653], [6.254, 8.229, 22.626], [9.023, 2.966, 20.882], [8.319, 1.384, 13.368], [6.282, 9.988, 18.521], [3.79, 8.095, 17.236], [5.108, 8.214, 19.061], [8.061, 6.005, 17.51], [2.151, 10.229, 16.765], [6.296, 9.98, 20.672], [2.306, 6.47, 22.277], [9.968, 10.16, 17.078], [1.098, 6.604, 18.57], [9.322, 4.62, 16.824], [10.141, 1.218, 21.177], [9.017, 1.482, 17.219], [7.547, 9.971, 22.261], [7.571, 1.034, 18.619], [1.05, 9.971, 20.696], [5.447, 2.825, 16.766], [2.827, 6.097, 17.618], [2.305, 2.968, 22.276], [8.519, 3.074, 15.699], [10.138, 4.718, 21.179], [0.541, 8.273, 14.875], [7.546, 6.47, 22.264], [2.305, 9.97, 22.277], [9.023, 9.969, 20.88], [2.309, 1.085, 18.759], [3.097, 8.117, 15.388], [6.298, 2.969, 20.674], [1.208, 2.862, 18.621], [2.962, 3.254, 17.695], [10.308, 1.291, 19.041], [7.546, 2.967, 22.263], [3.454, 8.22, 22.693], [4.885, 4.722, 21.157], [5.574, 3.907, 12.187], [6.502, 6.66, 18.504], [1.051, 2.964, 20.694], [3.769, 2.971, 20.878], [1.814, 9.742, 14.896], [3.675, 1.265, 17.269], [4.802, 9.973, 17.116], [4.884, 8.224, 21.155], [4.886, 1.222, 21.157], [7.495, 0.717, 16.018], [1.01, 8.221, 22.654], [8.692, 4.717, 22.694], [3.515, 4.794, 15.135], [10.139, 8.22, 21.179], [9.034, 5.671, 14.908], [0.134, 2.909, 16.963], [0.224, 0.394, 14.294], [1.01, 1.222, 22.654], [8.696, 1.217, 22.695], [0.203, 4.722, 18.99], [9.024, 6.47, 20.884], [3.453, 4.722, 22.692], [8.265, 3.403, 18.14], [7.437, 7.075, 13.29], [2.287, 8.367, 18.548], [6.993, 4.322, 13.753], [1.723, 6.17, 14.697], [7.108, 2.149, 14.744], [3.5, 10.377, 13.395], [7.427, 8.488, 17.953], [4.199, 4.701, 16.868], [9.086, 8.098, 16.215], [10.332, 8.189, 19.008], [5.258, 6.62, 16.937]]}, "structure_after_r2SCAN": {"cell_angstrom": [10.5, 10.5, 28.0], "elements": "Si Si Si O O Si O Si O O O O O Si O Si O Si O O O Si O O Si O O O O O Si Si Si O Si Si O Si O O O O Si O Si O O O O O Si Si O O O Si Si O O O Si O O Si O O O O O O O O Hf O O O Hf O O O O O O O O O O O Hf Hf O O O O Hf O Hf Hf Hf Hf Hf O O O O Hf O Hf O Hf Hf O O O O Hf O O Hf O Hf Hf Hf O O Hf Hf O Hf Hf O O O O Hf O O O O O O O O O O O O Pm Zr O O Zr Pm O O", "tags": "10000010011110101010001000001111110011000001101000111111111011110110100012221221221222211111122111212121121212221121112221122111221221211122122111111111111", "positions_angstrom": [[3.474, 6.408, 11.944], [4.351, 6.326, 8.886], [2.448, 8.462, 8.038], [2.838, 4.144, 6.198], [7.627, 9.33, 5.34], [5.653, 1.527, 7.787], [5.146, 0.774, 9.092], [7.677, 0.293, 6.034], [6.146, 0.677, 6.468], [2.602, 2.285, 12.543], [8.928, 5.328, 12.218], [3.717, 6.444, 10.349], [3.505, 7.947, 12.583], [7.079, 5.138, 6.14], [7.651, 9.285, 11.356], [1.261, 4.443, 6.447], [1.545, 3.614, 10.467], [0.442, 7.311, 6.388], [4.276, 9.782, 10.938], [1.574, 8.473, 6.654], [0.241, 3.421, 5.646], [9.214, 2.897, 5.963], [7.019, 4.163, 10.829], [8.537, 1.519, 5.304], [8.112, 7.9, 5.97], [5.745, 7.101, 8.728], [7.882, 7.853, 7.591], [10.353, 6.924, 7.839], [9.512, 4.089, 9.927], [9.876, 10.405, 11.925], [0.145, 7.507, 9.344], [8.998, 9.934, 10.641], [8.405, 4.968, 10.719], [0.49, 6.125, 10.13], [7.291, 6.694, 8.58], [4.309, 4.074, 6.876], [5.789, 9.25, 13.116], [7.314, 8.73, 12.853], [3.362, 9.729, 8.386], [4.557, 2.524, 7.188], [8.149, 4.062, 5.578], [8.451, 0.153, 7.452], [8.473, 1.536, 8.32], [9.61, 8.634, 9.888], [3.8, 0.13, 9.648], [7.405, 5.312, 7.732], [1.494, 8.39, 9.33], [3.285, 7.091, 7.952], [7.002, 2.208, 8.39], [9.685, 7.836, 5.536], [4.313, 9.325, 12.472], [8.029, 5.669, 13.534], [8.085, 6.396, 9.949], [2.106, 5.852, 12.502], [0.312, 6.449, 16.596], [9.298, 0.301, 13.401], [3.662, 1.672, 13.591], [8.846, 0.815, 9.767], [5.178, 2.26, 13.391], [4.376, 4.826, 8.311], [2.738, 2.648, 10.938], [4.804, 5.656, 12.476], [4.196, 3.308, 10.835], [0.545, 4.562, 9.622], [0.984, 4.418, 8.067], [2.709, 1.245, 10.089], [3.217, 1.729, 15.112], [9.368, 2.627, 7.56], [8.412, 9.412, 13.903], [7.318, 6.586, 5.406], [1.026, 5.926, 5.81], [5.529, 4.662, 5.95], [0.969, 10.256, 18.338], [3.848, 6.765, 20.69], [6.336, 1.519, 22.449], [3.849, 10.265, 20.692], [6.494, 3.15, 18.414], [6.378, 6.766, 20.493], [1.131, 6.761, 20.514], [5.577, 5.017, 18.732], [6.335, 5.017, 22.447], [3.536, 1.512, 22.51], [5.097, 1.585, 18.768], [8.776, 8.513, 22.513], [1.09, 5.012, 22.47], [6.336, 8.522, 22.443], [9.105, 3.258, 20.698], [8.138, 1.429, 13.412], [6.398, 10.333, 18.233], [3.884, 8.328, 17.112], [5.215, 8.525, 18.872], [8.228, 6.31, 17.451], [2.075, 10.596, 16.63], [6.378, 10.272, 20.489], [2.387, 6.763, 22.093], [9.928, 10.381, 16.973], [1.186, 6.869, 18.395], [9.383, 4.84, 16.662], [10.223, 1.51, 20.993], [9.056, 1.723, 17.155], [7.628, 10.264, 22.077], [7.668, 1.361, 18.646], [1.132, 10.264, 20.512], [5.569, 3.18, 16.531], [2.952, 6.375, 17.561], [2.387, 3.261, 22.093], [8.562, 3.208, 15.588], [10.22, 5.01, 20.995], [0.53, 8.533, 14.752], [7.628, 6.763, 22.08], [2.387, 10.263, 22.094], [9.105, 10.261, 20.696], [2.367, 1.362, 18.656], [3.061, 8.418, 15.323], [6.38, 3.262, 20.49], [1.293, 3.154, 18.449], [3.042, 3.509, 17.516], [10.381, 1.584, 18.87], [7.628, 3.26, 22.079], [3.536, 8.513, 22.509], [4.967, 5.015, 20.974], [5.571, 3.949, 12.1], [6.594, 6.951, 18.331], [1.132, 3.257, 20.511], [3.851, 3.264, 20.694], [1.744, 10.038, 14.795], [3.665, 1.494, 17.14], [4.788, 10.24, 16.941], [4.966, 8.516, 20.971], [4.968, 1.515, 20.973], [7.309, 0.958, 16.202], [1.091, 8.514, 22.47], [8.774, 5.01, 22.511], [3.5, 5.162, 15.03], [10.221, 8.513, 20.995], [8.952, 5.87, 14.848], [0.19, 3.165, 16.819], [0.099, 0.63, 14.282], [1.092, 1.514, 22.47], [8.778, 1.509, 22.512], [0.283, 5.002, 18.822], [9.106, 6.762, 20.701], [3.534, 5.014, 22.508], [8.314, 3.699, 17.99], [7.351, 7.143, 13.187], [2.342, 8.666, 18.362], [6.947, 4.427, 13.714], [1.786, 6.56, 14.583], [7.011, 2.357, 14.797], [3.475, 10.48, 13.344], [7.479, 8.768, 17.718], [4.276, 4.976, 16.698], [9.188, 8.247, 16.192], [10.386, 8.434, 18.795], [5.365, 6.872, 16.754]]}, "notes_on_the_results": {"known_limit": "Where our DFT code holds a lanthanide's 4f shell in the core, it uses pslibrary's PAW files with an added f projector. That projector was set by agreement with VASP, so a repeat in VASP isn't wholly independent. "}, "run_times": ["melt and quench of 2 cells with the learned potential PET-MAD, 64 runs (155 atoms): 2,363 to 4,359 s each on 4 vCPUs (AMD EPYC, Intel Xeon).", "r²SCAN relaxation in our DFT code, 127 runs (155 atoms): 109 to 729 s each on 16 vCPUs (AMD EPYC, Intel Xeon).", "HSE06 single point in our DFT code, 4 runs (155 atoms): 402 to 594 s each on 16 vCPUs (AMD EPYC)."]}